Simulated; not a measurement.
{"formula": "MgZn7Se8", "space_group": "F-43m", "property": "point defect", "of": {"defect": "Li on Mg's site"}, "method": {"name": "DD-RSH-CAM supercell at one k-point, with the atoms relaxed from where r²SCAN left them after a search in PBEsol, and corrected for its size, with r²SCAN's changes of energy in a larger supercell of 128 atoms", "program": "VASP 6.6.1, with our DFT code for the band gap and the permittivities, and pydefect 0.10.1 for the correction", "known_error": "Four deep acceptors' levels were 0.4 to 1.2 eV deeper than measured; those tests had no larger supercell and no relaxation in the hybrid."}, "notes": ["Charges from +1 to −1 were calculated, in a supercell of 64 atoms whose images lie 11.4 Å apart. There, at one mean-value k-point, away from Γ, VASP relaxed seven defect structures with PBEsol, and then, with r²SCAN, the best at each charge that the defect held. A relaxation stops, often at its first step in the second functional, once it is predicted to gain under 4 meV more in the first or 8 meV in the second, and that gain is counted. One that runs out of steps may have up to 50 meV left. The size correction (after Kumagai and Oba) uses a static permittivity of 9.1.", "VASP then relaxed the perfect cell and three of the defect's structures in DD-RSH-CAM, on the same lattice. The perfect cell's atoms moved by up to 0.01 Å, which gained 0.02 eV, and the defect's structures were given the same moves beforehand. The valence-band top is the perfect cell's highest level, moved by r²SCAN's step from its k-point to the true top, and the gap of 3.2 eV is DD-RSH-CAM's by our DFT code. DD-RSH-CAM's share of exact exchange falls from 100% at short range to 16% at long range, which is the inverse of the crystal's electronic permittivity, and is half way between at 0.4 Å.", "This Li has no valence electron left to give once the defect's charge is −1, so at +1 the further holes are on the host's atoms, some of which may have formed a new bond. Only the nearest neighbours are listed, so longer bonds may be left out.", "The remaining notes are on the crystal's structure and ground state.", "The gap in r²SCAN is typically 20 to 30% too narrow, by our tests."], "caution": "Some of these results are doubtful; see the notes after them.", "structure": {"cell": {"a": 11.402}, "sites": [["Mg", "4a", 0, 0, 0], ["Zn", "4b", 0.5, 0.5, 0.5], ["Zn", "24g", 0, 0.25, 0.25], ["Se", "16e", 0.128, 0.128, 0.128], ["Se", "16e", 0.6251, 0.6251, 0.6251]], "relaxed_in": "r²SCAN", "starting_structure": "an ordered model of a disordered alloy, made by putting other elements into a structure from the Materials Project or the Crystallography Open Database and relaxing it with the learned potential PET-OMat"}, "values": {"host_band_gap_eV": 3.17, "stable_charges": [1, -1], "further_charges_may_be_stable": true, "transition_levels": [{"charges": "+1/-1", "above_valence_band_eV": 0.38, "below_conduction_band_eV": 2.78}]}, "ground_state": {"method": "r²SCAN", "program": "our DFT code", "energy_above_hull_meV_per_atom": 9, "magnetic_order": "none"}, "notes_on_the_results": {"notes": ["With r²SCAN, VASP also relaxed the states that are stable or nearly so in a larger supercell, of 128 atoms whose images lie 16.1 Å apart, and corrected them likewise. That changed their energies by +0.02 eV at +1 and 0.00 eV at −1. DD-RSH-CAM wasn't run in that cell, and its energies at those charges are given the same changes.", "As the Fermi level rises through the gap, the defect's charge goes from +1 to −1. (+1/−1) lies 0.38 eV above the valence-band top and 2.78 eV below the conduction-band bottom. It takes more than one electron at once (negative U), and there the charge 0 lies 0.25 eV higher by a hydrogen-like estimate.", "Counting from the valence-band top, the study from r²SCAN's energies, in HSE06's gap of 2.5 eV, has (0/−1) shallow, about 0.13 eV from the valence-band top by a hydrogen-like model.", "At a charge of −1, it has 4 Se at 2.46 Å, where Mg had 4 Se at 2.51 Å. At a charge of +1, it has 4 Se at 2.33 to 2.46 Å, where Mg had 4 Se at 2.51 Å, and lies 0.5 Å off the site, and 2 Se atoms have moved 0.9 Å off their sites.", "In DD-RSH-CAM some of the charge is in a band at a charge of 0, so that state is left out.", "The defect's own relaxation in DD-RSH-CAM gained 0.22 eV at +1 and 0.04 eV at −1.", "These further numbers aren't settled. A state at a charge of 0 isn't counted, since some of the charge is in a band. If it is counted, then by DD-RSH-CAM's own states, at +1, 0 and −1, (+1/0) lies 0.35 eV above the valence-band top, and (0/−1) lies 0.41 eV above the valence-band top. The energy of so spread a hole depends on the cell. At its one k-point, the perfect crystal's highest filled level lies 0.12 eV below the valence-band top, and the hole gains up to 0.26 eV by exchange with itself.", "A charge of 0 came out stable in r²SCAN, and here its energy is only an estimate, so the level that skips it may be false."]}, "run_times": {"this_property": ["Our DFT code, r²SCAN DFPT permittivity and Born charges with their ground state (16 atoms, 4×4×4 k-mesh, further k-points of its own for the field's response): 29 s on 16 vCPUs (AMD EPYC).", "Our DFT code, RPA@r²SCAN dielectric matrix at one q-point with its ground state (16 atoms, 1 k-point, 1,546 empty bands, 150 eV screening cutoff): 25 s on 16 vCPUs (AMD EPYC).", "Our DFT code, DD-RSH-CAM single point (16 atoms, 3×3×3 k-mesh): 38 s on 16 vCPUs (AMD EPYC).", "Our DFT code, DD-RSH-CAM's screened stand-in single point with band energies (16 atoms, 3×3×3 k-mesh, bands at 1 k-point): 72 s on 16 vCPUs (AMD EPYC).", "Our DFT code, r²SCAN single point (16 atoms, 3×3×3 k-mesh): 11 s on 4 vCPUs (AMD EPYC).", "Our DFT code, HSE06 single point with band energies (16 atoms, 3×3×3 k-mesh, bands at 1 k-point): 47 s on 16 vCPUs (AMD EPYC).", "Our DFT code, r²SCAN single point with band energies (16 atoms, 4×4×4 k-mesh, bands at 4 k-points): 15 s on 4 vCPUs (AMD EPYC).", "Our DFT code, r²SCAN DFPT Γ-point phonons, permittivity and Born charges with their ground state (16 atoms, 4×4×4 k-mesh, further k-points of its own for the field's response): 81 s on 16 vCPUs (AMD EPYC).", "pydefect, finite-size charge corrections, 10 runs: 2 to 3 s each on 4 vCPUs (AMD EPYC), summing to 27 s.", "Its runs, timed or not, include those on the perfect crystal, and the semilocal search for the defect's structures."]}}